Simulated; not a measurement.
{"series": "P adatoms on faces of Al", "what_changes": "the face", "about": "These values are gathered from the members' own records, and the series may have further members that aren't given here. A pair of members is compared in the methods that have both. The methods disagree on it if two put it in opposite orders, each by more than any stated margin, and it's otherwise too close to tell if one is within that margin. Signs are counted likewise. A percentage is null where the mean size is within the margin. Agreement between methods doesn't show that they're right.", "quantities": [{"quantity": "barrier for hopping, in the easiest direction, in eV", "methods_and_checks": ["Plane-wave PAW in the DFT code. Sites and paths were searched on a learned potential that was corrected to each member's first method, and were converged in every semilocal one, while any hybrid's values are single points. A barrier for hopping is the highest saddle on the lowest route that was found from the adatom's lowest site to a copy of it, less that site's energy. On flat faces, mostly of metals, r²SCAN+rVV10's barriers have a median error of 26% against 87 measurements, which misses our mark of 20%."], "members": [{"member": "Al(100)", "r²SCAN+rVV10": 0.988, "PBEsol": 0.922, "RPBE": 0.844}, {"member": "Al(110)", "r²SCAN+rVV10": 0.672, "PBEsol": 0.743, "RPBE": 0.554}, {"member": "Al(111)", "r²SCAN+rVV10": 0.379, "PBEsol": 0.336, "RPBE": 0.374}], "agreement": {"margin": 0.02, "all methods": {"on_each_member's_sign": {"agree": 3, "disagree": 0}, "on_each_pair's_order": {"agree": 3, "disagree": 0}}, "PBEsol against r²SCAN+rVV10": {"on_each_member's_sign": {"agree": 3, "disagree": 0}, "on_each_pair's_order": {"agree": 3, "disagree": 0}, "mean_difference": -0.0127, "mean_absolute_difference_as_percent_of_the_mean_size": 8.8, "mean_absolute_difference_in_changes_between_members_as_percent_of_their_mean_size": 22.5}, "RPBE against r²SCAN+rVV10": {"on_each_member's_sign": {"agree": 3, "disagree": 0}, "on_each_pair's_order": {"agree": 3, "disagree": 0}, "mean_difference": -0.089, "mean_absolute_difference_as_percent_of_the_mean_size": 13.1, "mean_absolute_difference_in_changes_between_members_as_percent_of_their_mean_size": 22.8}}}, {"quantity": "adsorption energy, in eV", "methods_and_checks": ["Plane-wave PAW in the DFT code. Sites and paths were searched on a learned potential that was corrected to each member's first method, and were converged in every semilocal one, while any hybrid's values are single points. An adsorption energy is from the clean slab and the free atom, and is negative where the atom binds. Against 26 measured adsorption energies of metal atoms, nearly all on metals, r²SCAN+rVV10's median error is 26% (0.53 eV; always guessing the measured median gives 15%), and it binds too strongly in 21. That misses our mark of 10%."], "members": [{"member": "Al(100)", "r²SCAN+rVV10": -4.615, "PBEsol": -4.915, "RPBE": -4.202}, {"member": "Al(110)", "r²SCAN+rVV10": -4.615, "PBEsol": -5.01, "RPBE": -4.201}, {"member": "Al(111)", "r²SCAN+rVV10": -4.428, "PBEsol": -4.735, "RPBE": -4.088}], "agreement": {"margin": 0.02, "all methods": {"on_each_member's_sign": {"agree": 3, "disagree": 0}, "on_each_pair's_order": {"agree": 2, "disagree": 0, "too_close_to_tell": 1}}, "PBEsol against r²SCAN+rVV10": {"on_each_member's_sign": {"agree": 3, "disagree": 0}, "on_each_pair's_order": {"agree": 2, "disagree": 0, "too_close_to_tell": 1}, "mean_difference": -0.334, "mean_absolute_difference_as_percent_of_the_mean_size": 7.3, "mean_absolute_difference_in_changes_between_members_as_percent_of_their_mean_size": 50.8}, "RPBE against r²SCAN+rVV10": {"on_each_member's_sign": {"agree": 3, "disagree": 0}, "on_each_pair's_order": {"agree": 2, "disagree": 0, "too_close_to_tell": 1}, "mean_difference": 0.389, "mean_absolute_difference_as_percent_of_the_mean_size": 8.5, "mean_absolute_difference_in_changes_between_members_as_percent_of_their_mean_size": 39.6}}}]}